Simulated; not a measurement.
{"formula": "CaAl2O(BO3)2", "space_group": "R32", "property": "refractive index and optical absorption", "method": {"name": "r²SCAN by independent particles, moved to HSE06's gap, without excitons, local fields, phonons or spin–orbit coupling", "program": "dft", "known_error": "In our tests on 54 crystals with direct gaps over 1.2 eV, it missed the refractive index measured below the gap by 3% on average, while Abbe numbers were about a quarter too high, and absorption near the edge was often only half the measured."}, "notes": ["The onsets share the error of HSE06's gap. In our tests on 19 crystals other than halides to which it gave over 6 eV, HSE06 missed the measured gap, mostly an edge of absorption, by 0.65 eV on average, and was usually too narrow.", "The remaining notes are on the crystal's structure and ground state.", "The gap in r²SCAN is typically 20 to 30% too narrow, by our tests."], "caution": "The crystal's structure or ground state is in some doubt; see the notes after the results.", "structure": {"cell": {"a": 4.802, "c": 23.599}, "sites": [["Ca", "3a", 0, 0, 0], ["Al", "6c", 0, 0, 0.4289], ["B", "6c", 0, 0, 0.2675], ["O", "3b", 0, 0, 0.5], ["O", "18f", 0.0314, 0.4011, 0.9362]], "relaxed_in": "r²SCAN", "starting_structure": "a calculated one from the Open Quantum Materials Database"}, "values": {"refractive_index_at_long_wavelengths": 1.53, "electronic_permittivity": 2.35, "refractive_index_at_589_nm": 1.54, "refractive_index_at_589_nm_by_polarisation": {"across c": 1.56, "along c": 1.51}, "birefringence_at_long_wavelengths": 0.043, "birefringence_at_589_nm": 0.044, "abbe_number": 71, "onset_of_direct_absorption_at_1_per_μm_eV": 6.82, "onset_above_band_gap_eV": 0.31, "onset_of_direct_absorption_at_10_per_μm_eV": 8.31, "direct_absorption_at_589_nm_per_μm": 0, "efficiency_of_an_ideal_solar_cell_0.5_μm_thick_by_direct_absorption_percent": 0.0}, "ground_state": {"method": "r²SCAN", "program": "dft", "energy_above_hull_meV_per_atom": 28, "magnetic_order": "none"}, "notes_on_the_results": {"notes": ["Every transition is moved up by 1.13 eV, which makes the least direct gap 6.52 eV, as in HSE06. That is also its band gap, to within 0.02 eV.", "The transition across r²SCAN's least direct gap, at Γ, is weak: its Kane energy 2|p|²/m is 0.51 eV, as a mean over polarisations (0.76 across c and 0.00 along c). That is summed over the 2 transitions within about 0.03 eV of the lowest. The first transition at that point whose mean Kane energy is 1 eV or more lies 0.95 eV higher.", "Some polarisation reaches 1 per μm at 6.67 eV, and at 8.04 eV all of them do, a spread of 1.36 eV. By axis, it is first reached at 6.67 eV across c and 8.04 eV along c.", "Up to 14 eV, the mean ε₂, smoothed by 0.1 eV, has peaks of 0.92 at 8.5 eV, 2.8 at 10.2 eV, 3.2 at 10.7 eV and 2.5 at 11.9 eV.", "The remaining notes are on the crystal's structure and ground state.", "Another structure of this formula, one from the Materials Project in space group R-3c, lies 8 meV per atom below the crystal."]}, "run_times": {"this_property": ["HSE06 single point with band energies (12 atoms, 32 k-points, bands at 2 k-points): 14 s on 16 vCPUs (AMD EPYC).", "r²SCAN single point with independent-particle optics (12 atoms, 108 k-points, 72 bands, k·p interpolation between the k-points): 23 s on 4 vCPUs (AMD EPYC).", "r²SCAN single point with independent-particle optics (12 atoms, 108 k-points, 1 k-point for the optics, 28 empty bands): 9 s on 4 vCPUs (AMD EPYC).", "Together these used 5.9 vCPU-minutes."]}}